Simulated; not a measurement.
{"material": "amorphous Tb₂Ti₂O₇ on GaN", "family": "amorphous insulators on GaN and silicon carbide", "design": {"channel": "GaN", "host": "Tb", "guest": "Ti", "share": 0.5, "nitrogen": 0}, "what": "band alignment of amorphous Tb₂Ti₂O₇ on GaN(0001)", "method": "The line-up is the mean of 10 stacks in r²SCAN, and the insulator's edges are the median of 6 vibrating cells in dielectric-dependent PBE0. All were quenched with the learned potential PET-MAD. The channel's edges are HSE06's, with spin–orbit coupling. The code is our DFT code, but for the channel's lattice and spin–orbit shift and the permittivity, which are VASP's. The interfaces are abrupt, with no interlayer. A stack has a gap if r²SCAN gives it over 0.3 eV at its one k-point. The others are averaged in, and the barriers are unsound if they are the majority. The optical permittivity is from r²SCAN in VASP.", "check_against_measurements": {"summary": "Barriers for holes were compared with 18 photoemission values from three groups, mostly of simple oxides on GaN. A change of insulator within one group's values was 0.63 eV off, against 1.03 eV for predicting no change, but among the metal oxides alone it was hardly better than predicting no change. Barriers for electrons failed the same check (1.6 eV off, no better than no change), and oxynitrides, the interface's own dipole and the other properties are unchecked.", "properties": {"barrier for holes": {"bar": "missed, with an error in a change of 0.63 eV, where 0.5 was allowed and predicting no change gives 1.03", "least_change_taken_as_resolved": "0.65 eV"}}, "failed": {"barrier for electrons": "an error in a change of 1.63 eV, against a bar of 0.50 and 1.60 for predicting no change"}}, "known_limit": "Against 12 measured cases on GaN and SiC, ten of this method's conduction edges were within about 0.8 eV, as often high as low. MgO's was about 3 eV too low, and that of an oxide of Al and Ti 1.5 eV too high. So a change in the barrier for electrons between insulators was no better than predicting none. Where our DFT code holds a lanthanide's 4f shell in the core, it uses pslibrary's PAW files with an added f projector. That projector was set by agreement with VASP, so a repeat in VASP isn't wholly independent.", "caveats": ["The learned potential treated Tb as Y. DFT has Tb with its 4f shell in the core, so the edges leave out any 4f levels.", "By our own rule, a cell is partly crystallised if its cations' strongest Bragg peak is over half a perfect crystal's. Glassy ones have 0.15 to 0.4 of it, and some lie between.", "The hybrid's gaps of these glasses can miss those of real films by about 2 eV either way. Silica's is 9.9 eV against a measured 8.9 (Afanas'ev and Stesmans, 2000), and MgO's barriers on GaN are 2.3 eV for holes and 0.1 for electrons, against a measured 1.2 and 2.8 (Supardan and colleagues, 2019)."], "against_photoemission": "This very pair wasn't compared. In the check's TiO₂ on GaN, the insulator's conduction edge over the channel's valence edge is 0.53 eV above one group's measured value, and the barrier for holes is 0.34 eV above one group's measured value. This design may miss by another amount.", "percent_of_stacks_with_a_gap": 100.0, "channel_gap_ev": 3.154, "values": {"electron_barrier_ev": 0.938, "hole_barrier_ev": 1.137, "insulator_gap_ev": 5.229, "density_g_cm3": 5.923, "optical_permittivity": 4.282}, "standard_errors_of_sampling": {"electron_barrier_ev": 0.115, "hole_barrier_ev": 0.079, "insulator_gap_ev": 0.113, "density_g_cm3": 0.043, "optical_permittivity": 0.037}, "partly_crystallised_but_counted_with_the_rest": {"stacks": "0 of 10", "cells_of_the_glass": "0 of 6"}, "definitions": "The barrier for holes is the channel's valence edge less the insulator's, and that for electrons is the insulator's conduction edge less the channel's. By our own rule, the glass's valence edge passes over one filled level for every 20 anions, which in oxides usually puts it 0.2 to 0.7 eV under the highest, and with nitrogen can put it further. Its conduction edge passes over up to as many empty levels that are spread over fewer than ten atoms.", "run_times": ["r²SCAN and HSE06 on the channel's crystal in our DFT code (4 atoms): 11 s on 16 vCPUs (Intel Xeon).", "melt, quench and vibrations of the glass with PET-MAD, 6 runs (99 atoms): 1,045 to 2,031 s each on 4 vCPUs (AMD EPYC, Intel Xeon).", "r²SCAN relaxation of the glass in our DFT code, 6 runs (99 atoms): 206 to 1,854 s each on 16 vCPUs (Intel Xeon).", "levels of the glass in our DFT code, once with HSE06 and twice with dielectric-dependent PBE0, 6 runs (99 atoms): 380 to 604 s each on 16 vCPUs (Intel Xeon).", "melt and quench of the insulator on the channel with PET-MAD, 10 runs (287 atoms): 563 to 1,709 s each on 16 vCPUs (AMD EPYC, Intel Xeon).", "r²SCAN relaxation of the stack in our DFT code, 10 runs (377 atoms): 482 to 1,513 s each on 16 vCPUs (Intel Xeon)."]}